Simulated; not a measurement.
{"material": "amorphous SiO₂/largely crystalline HfO₂ with an oxide layer of 75% Gd and 25% Ge", "family": "dipole layers between amorphous silica and largely crystalline hafnia", "design": {"dopant": "Ge", "codopant": "Gd", "share": 75}, "added_cations_1e14_per_cm2": {"Gd": 5.44, "Ge": 1.81}, "method": "Learned potentials made this structure. NEP89 quenched the two films, and PET-MAD relaxed them, and then, with every mass set to 25 u, melted the middle of the stack at 5000 K, held it at 3200 K for 4.5 ps, cooled it to 1400 K in 9 ps and then to 100 K, and relaxed it. r²SCAN in VASP at 420 eV (PAW, Γ point, dipole correction) then relaxed it for up to 12 steps, towards 0.12 eV/Å. Atoms tagged 0 stayed where the potentials put them, and those tagged 2 moved as one body. A threshold shift is the vacuum step of a blank, which is the same stack with a layer of HfO₂, less this stack's. The learned potential is poor for open 4f shells, so it melted Y in place of Gd, and only the DFT relaxation tells the two apart. There Gd is trivalent, with its 4f electrons held in the core, so their levels are left out of the gap. Our DFT code has no PAW file of Eu, Gd or Yb with 4f in the core, so VASP calculated these cells. The undoped ones are our DFT code's.", "check_against_measurements": "This method missed its check: for six elements, differences between mean shifts were 0.32 V off, where 0.25 was allowed and predicting no change gives 0.44. That supports a large change's direction, and not its size. The other quantities are unchecked. Measured with Gd alone, in other stacks: about −0.35 V from a cap of unknown dose, though +0.11 V without the gate's silicon overlayer (Caraveo-Frescas et al., Applied Physics Letters, 2012). No measured shift was compared for Ge.", "limits": "There is no silicon channel, gate metal or fixed charge, and the layer was put at the interface by hand. The potentials have no explicit long-range electrostatics. PET-MAD's energies favour large dipoles more than r²SCAN's do, so it probably exaggerates differences between layers. The slab's free faces can set its gap. The melt's height is fixed by an assumed volume for each oxide, which the added thickness mostly repeats.", "note": "This is one small glass. Its step scatters from glass to glass by 0.6 to 1.2 V, depending on the layer, so only the mean of many is a prediction. A state's shares are of its weight inside VASP's PAW spheres, and another division would give other shares.", "zero_of_the_shifts": "The blank only adds HfO₂ to HfO₂, which should shift nothing, yet its vacuum step lies 0.26 ± 0.05 V from that of the stack with no layer, for an unknown cause. So the zero of these shifts is unsure by about that much, and those from the blank were mostly more negative than the measured ones.", "threshold_shift_of_all_cells_V": {"mean": -0.382, "standard_error": 0.074, "cells": 127, "mean_from_the_stack_with_no_layer": -0.122}, "r2SCAN": {"vacuum_step_hafnia_less_silica_eV": -1.062, "slab_gap_eV": 4.202, "highest_filled_state_shares": {"O": 0.94, "Si": 0.01, "Hf": 0.0, "Gd": 0.04, "Ge": 0.01}, "lowest_empty_state_shares": {"O": 0.15, "Si": 0.0, "Hf": 0.84, "Gd": 0.01, "Ge": 0.0}, "threshold_shift_V": -0.321, "largest_force_left_eV_per_angstrom": 0.283, "dopants": {"Gd": {"effective_coordination_number": 5.79, "oxygen_bond_angstrom": 2.317, "share_of_its_oxygens_on_Si": 0.38, "share_of_its_oxygens_on_Hf": 0.55}, "Ge": {"effective_coordination_number": 3.91, "oxygen_bond_angstrom": 1.758, "share_of_its_oxygens_on_Si": 0.0, "share_of_its_oxygens_on_Hf": 0.5}}, "Si_O_Si_bridges": 41, "oxygens_on_one_Si": 13, "O_O_bonds": 0}, "structure_from_the_learned_potentials": {"cell_angstrom": [10.5, 10.5, 29.0], "elements": "O O O O O O O O Si O Si O O O Si O Si O O Si O Si O O Si Si Si O O O Si O O O Si O Si O O O Si O O O O O O O O Si Si Si Si O Si O O O O Si O O Si O Si O Si O O O Si Si Hf O O Hf Hf O O O O Hf O O O O O Hf O Hf O O O O Hf O O Hf O Hf O Hf O O O O O O Hf O O O O Hf Hf Hf O Hf O O Hf O O O Hf O Hf O O O Hf Hf O O Hf O Hf O O O Hf O Hf O O O O O O O O O O Gd Ge O Gd Gd O O Ge Gd Gd O Gd", "tags": "001010101101101100101000000111100101010101101000101000101111001110101011212122221212212111121121211212122211222212112122112122122122112111121211111111111111111111111", "positions_angstrom": [[5.346, 7.885, 5.447], [6.791, 5.822, 5.848], [4.756, 8.983, 13.466], [0.037, 2.566, 6.663], [7.937, 4.771, 12.48], [3.437, 4.273, 8.082], [3.564, 5.8, 13.403], [1.665, 0.792, 5.695], [5.817, 10.063, 12.821], [6.916, 1.354, 10.185], [1.586, 2.216, 6.457], [7.324, 4.977, 9.915], [6.941, 9.128, 12.055], [2.336, 8.826, 7.194], [8.12, 0.641, 9.393], [1.675, 3.308, 9.829], [7.77, 0.373, 6.296], [4.191, 5.452, 5.824], [6.038, 6.416, 11.864], [1.474, 7.513, 7.67], [5.909, 4.399, 14.132], [8.383, 5.905, 6.117], [7.542, 0.557, 7.892], [5.347, 9.317, 7.644], [9.937, 8.491, 5.907], [5.214, 8.133, 8.758], [2.143, 9.734, 5.832], [5.956, 2.966, 11.949], [3.861, 10.426, 16.417], [3.872, 8.429, 9.758], [10.212, 10.261, 10.728], [5.153, 6.782, 7.843], [8.458, 3.424, 7.983], [4.858, 2.645, 16.311], [2.932, 2.97, 8.897], [1.152, 9.552, 10.375], [5.375, 6.476, 6.246], [8.608, 9.545, 10.049], [8.534, 5.994, 7.742], [2.316, 7.694, 11.907], [9.028, 3.075, 6.485], [8.024, 2.741, 13.884], [9.992, 4.846, 9.602], [8.937, 9.77, 5.997], [8.425, 7.085, 11.117], [9.098, 7.178, 5.371], [3.725, 9.862, 5.392], [1.899, 6.135, 6.89], [9.695, 1.024, 9.733], [8.52, 4.809, 8.853], [2.178, 6.167, 12.626], [2.922, 4.879, 6.651], [5.168, 9.394, 6.015], [10.449, 7.977, 7.362], [7.585, 8.426, 10.789], [0.84, 8.941, 5.128], [6.545, 8.15, 9.613], [9.833, 10.361, 12.249], [5.04, 0.503, 11.708], [5.45, 1.839, 10.86], [6.382, 10.398, 5.582], [2.355, 1.893, 7.844], [2.309, 8.267, 10.367], [4.273, 2.357, 9.808], [6.9, 3.613, 13.13], [8.192, 1.866, 5.788], [8.827, 0.708, 17.493], [2.261, 3.598, 5.86], [1.645, 7.286, 9.253], [8.988, 4.465, 5.633], [0.649, 4.273, 10.65], [7.386, 5.802, 11.323], [3.824, 2.461, 23.446], [1.142, 2.62, 18.112], [2.535, 4.214, 23.816], [5.324, 7.671, 17.8], [1.158, 4.213, 22.347], [0.036, 9.464, 22.05], [7.816, 5.956, 21.856], [7.81, 9.458, 21.855], [3.582, 4.233, 19.213], [3.82, 9.461, 23.447], [5.986, 5.745, 18.052], [5.289, 5.962, 22.049], [4.974, 7.711, 23.868], [6.556, 4.326, 20.289], [2.562, 9.462, 21.864], [4.835, 4.151, 17.698], [8.986, 7.671, 19.748], [10.32, 4.179, 18.173], [9.219, 9.998, 18.591], [7.78, 7.71, 23.808], [6.995, 0.698, 20.186], [6.037, 2.651, 18.48], [1.157, 7.714, 22.348], [7.263, 0.482, 17.129], [2.529, 0.712, 23.818], [0.051, 8.248, 18.567], [8.636, 5.58, 17.769], [3.826, 5.961, 23.444], [1.513, 9.511, 18.092], [6.409, 4.213, 22.342], [3.622, 1.226, 18.735], [10.221, 7.714, 23.872], [4.976, 4.212, 23.869], [2.532, 7.714, 23.82], [3.359, 5.018, 16.339], [10.003, 7.645, 16.707], [9.069, 9.461, 23.439], [2.566, 5.965, 21.863], [0.038, 2.464, 22.05], [5.285, 9.464, 22.052], [1.228, 4.243, 20.191], [9.071, 2.462, 23.44], [5.302, 0.97, 17.463], [3.432, 9.105, 15.027], [4.972, 0.713, 23.871], [2.338, 2.459, 19.727], [7.779, 0.714, 23.804], [10.219, 0.712, 23.868], [1.586, 5.947, 15.98], [2.137, 7.782, 15.622], [7.782, 4.215, 23.817], [6.45, 7.598, 20.192], [6.402, 0.713, 22.339], [7.813, 2.47, 21.856], [7.469, 9.273, 19.579], [0.041, 5.964, 22.055], [10.223, 4.211, 23.87], [1.524, 0.733, 20.291], [1.156, 0.713, 22.346], [9.07, 5.96, 23.442], [9.011, 4.246, 19.749], [2.952, 2.368, 12.913], [6.405, 7.713, 22.338], [2.22, 2.444, 15.458], [2.424, 5.956, 19.724], [5.42, 9.563, 18.65], [7.37, 8.019, 17.673], [2.564, 2.459, 21.865], [7.699, 5.939, 19.635], [5.286, 2.464, 22.051], [7.609, 2.652, 19.754], [1.34, 7.702, 20.168], [0.093, 2.013, 13.936], [1.083, 5.809, 13.86], [10.405, 3.596, 11.861], [9.81, 0.589, 16.222], [7.646, 6.647, 15.116], [8.96, 2.188, 18.221], [1.946, 10.432, 14.476], [3.689, 7.341, 18.958], [0.037, 4.562, 16.122], [5.677, 6.674, 13.977], [1.79, 1.618, 13.926], [4.868, 7.774, 15.901], [3.028, 9.582, 19.638], [9.905, 4.102, 13.825], [1.678, 5.37, 11.308], [1.097, 5.949, 18.124], [8.389, 6.936, 16.625], [8.852, 0.688, 14.07], [3.85, 3.629, 14.49], [6.669, 0.342, 13.91], [1.626, 0.845, 16.804]]}, "structure_after_r2SCAN": {"cell_angstrom": [10.5, 10.5, 29.0], "elements": "O O O O O O O O Si O Si O O O Si O Si O O Si O Si O O Si Si Si O O O Si O O O Si O Si O O O Si O O O O O O O O Si Si Si Si O Si O O O O Si O O Si O Si O Si O O O Si Si Hf O O Hf Hf O O O O Hf O O O O O Hf O Hf O O O O Hf O O Hf O Hf O Hf O O O O O O Hf O O O O Hf Hf Hf O Hf O O Hf O O O Hf O Hf O O O Hf Hf O O Hf O Hf O O O Hf O Hf O O O O O O O O O O Gd Ge O Gd Gd O O Ge Gd Gd O Gd", "tags": "001010101101101100101000000111100101010101101000101000101111001110101011212122221212212111121121211212122211222212112122112122122122112111121211111111111111111111111", "positions_angstrom": [[5.346, 7.885, 5.447], [6.791, 5.822, 5.848], [4.465, 8.986, 13.13], [0.037, 2.566, 6.663], [7.735, 4.743, 12.503], [3.437, 4.273, 8.082], [3.35, 5.838, 13.14], [1.665, 0.792, 5.695], [5.579, 10.05, 12.618], [6.92, 1.416, 10.188], [1.586, 2.216, 6.457], [7.341, 4.937, 9.924], [6.899, 9.219, 12.015], [2.336, 8.826, 7.194], [8.094, 0.653, 9.395], [1.657, 3.297, 9.796], [7.77, 0.373, 6.296], [4.191, 5.452, 5.824], [5.895, 6.417, 11.688], [1.474, 7.513, 7.67], [5.638, 4.417, 14.086], [8.383, 5.905, 6.117], [7.542, 0.557, 7.892], [5.347, 9.317, 7.644], [9.937, 8.491, 5.907], [5.214, 8.133, 8.758], [2.143, 9.734, 5.832], [5.746, 2.943, 11.951], [3.506, 10.57, 16.078], [3.86, 8.456, 9.727], [10.144, 10.138, 10.672], [5.153, 6.782, 7.843], [8.458, 3.424, 7.983], [4.035, 2.737, 15.973], [2.932, 2.97, 8.897], [1.145, 9.634, 10.234], [5.375, 6.476, 6.246], [8.551, 9.508, 9.931], [8.534, 5.994, 7.742], [2.166, 7.833, 11.834], [9.028, 3.075, 6.485], [7.765, 2.665, 13.874], [10.019, 4.888, 9.487], [8.937, 9.77, 5.997], [8.353, 7.068, 11.166], [9.098, 7.178, 5.371], [3.725, 9.862, 5.392], [1.899, 6.135, 6.89], [9.646, 1.016, 9.834], [8.52, 4.809, 8.853], [1.974, 6.282, 12.419], [2.922, 4.879, 6.651], [5.168, 9.394, 6.015], [10.449, 7.977, 7.362], [7.571, 8.428, 10.79], [0.84, 8.941, 5.128], [6.52, 8.144, 9.628], [9.702, 9.85, 12.157], [4.914, 0.442, 11.421], [5.398, 1.853, 10.772], [6.382, 10.398, 5.582], [2.355, 1.893, 7.844], [2.286, 8.361, 10.289], [4.278, 2.392, 9.712], [6.681, 3.602, 13.149], [8.192, 1.866, 5.788], [8.461, 1.064, 17.119], [2.261, 3.598, 5.86], [1.633, 7.316, 9.24], [8.988, 4.465, 5.633], [0.656, 4.341, 10.528], [7.293, 5.789, 11.315], [3.286, 2.811, 22.928], [0.77, 2.982, 17.597], [1.997, 4.564, 23.298], [4.89, 7.931, 17.455], [0.62, 4.563, 21.829], [-0.502, 9.813, 21.532], [7.278, 6.306, 21.338], [7.272, 9.808, 21.337], [3.124, 4.568, 18.759], [3.282, 9.811, 22.929], [5.532, 6.015, 17.576], [4.751, 6.312, 21.531], [4.437, 8.061, 23.35], [6.041, 4.647, 19.782], [2.024, 9.811, 21.346], [4.341, 4.419, 17.23], [8.491, 8.022, 19.272], [9.887, 4.502, 17.811], [8.809, 10.38, 18.254], [7.242, 8.06, 23.29], [6.453, 1.069, 19.674], [5.665, 2.994, 17.854], [0.62, 8.064, 21.83], [6.893, 0.761, 16.811], [1.992, 1.061, 23.3], [-0.414, 8.68, 18.163], [8.229, 5.933, 17.355], [3.288, 6.311, 22.926], [1.064, 9.887, 17.593], [5.871, 4.562, 21.824], [3.22, 1.541, 18.358], [9.683, 8.064, 23.354], [4.438, 4.562, 23.351], [1.994, 8.064, 23.302], [2.958, 5.238, 15.909], [9.568, 8.086, 16.314], [8.531, 9.811, 22.921], [2.028, 6.315, 21.345], [-0.5, 2.813, 21.532], [4.747, 9.813, 21.534], [0.722, 4.564, 19.684], [8.533, 2.812, 22.922], [4.893, 1.204, 17.105], [3.105, 9.26, 14.661], [4.434, 1.062, 23.353], [1.878, 2.786, 19.244], [7.241, 1.064, 23.286], [9.681, 1.062, 23.35], [1.214, 6.171, 15.6], [1.772, 7.99, 15.217], [7.244, 4.564, 23.299], [5.952, 7.926, 19.674], [5.864, 1.063, 21.821], [7.275, 2.82, 21.338], [6.995, 9.632, 19.086], [-0.497, 6.314, 21.537], [9.685, 4.56, 23.352], [0.996, 1.101, 19.785], [0.618, 1.063, 21.828], [8.532, 6.31, 22.924], [8.506, 4.591, 19.329], [2.747, 2.232, 12.43], [5.867, 8.063, 21.82], [1.355, 2.892, 14.625], [1.953, 6.285, 19.241], [4.97, 9.865, 18.238], [6.909, 8.364, 17.229], [2.026, 2.809, 21.346], [7.231, 6.269, 19.163], [4.748, 2.813, 21.533], [7.122, 3.014, 19.257], [0.859, 8.046, 19.685], [-0.378, 1.706, 13.128], [0.833, 5.942, 13.564], [10.407, 3.771, 11.777], [9.476, 0.901, 15.872], [7.341, 7.04, 14.692], [8.572, 2.559, 17.806], [1.708, 10.669, 14.145], [3.214, 7.648, 18.52], [-0.381, 4.864, 15.804], [5.362, 6.75, 13.772], [1.353, 1.664, 13.257], [4.456, 7.957, 15.569], [2.582, 9.911, 19.165], [9.759, 3.894, 13.765], [1.679, 5.485, 11.06], [0.678, 6.261, 17.679], [7.997, 7.3, 16.236], [8.495, 0.438, 13.826], [3.451, 3.684, 13.993], [6.235, 0.404, 13.782], [1.393, 1.219, 16.298]]}, "run_times": ["melt and quench of 2 cells with the learned potential PET-MAD, 64 runs (165 atoms): 3,140 to 6,475 s each on 4 vCPUs (AMD EPYC, Intel Xeon).", "r²SCAN relaxation in VASP, 128 runs (165 atoms): 1,196 to 7,557 s each on 16 vCPUs (AMD EPYC, Intel Xeon).", "HSE06 single point in VASP, 4 runs (165 atoms): 1,632 to 2,377 s each on 16 vCPUs (AMD EPYC)."]}